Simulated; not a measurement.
{"formula": "SrInF5", "space_group": "C2/c", "property": "surface energy and band edges", "of": {"face": "(1 1 -2)", "termination": "F, with F at 0.19 Å and F at 0.65 Å beneath it as cut"}, "method": {"name": "r²SCAN on a slab, with HSE06 for the band edges that are marked so", "program": "dft", "known_error": "In our tests on ten faces, ionisation energies were on average 0.4 eV off in HSE06 and 0.8 in r²SCAN, and up to 1.1 and 1.7 too low (MgO), and seven faces' affinities 0.3 and 0.4 eV off on average, and up to 0.9 and 1.2; the surface energy is untested."}, "notes": ["The band edges are the crystal's own, and leave out the face's states in the gap.", "The cut breaks 5.7 Sr–F (2.46 to 2.57 Å) and 2.8 In–F (2.13 Å) bonds per nm², for the two new faces together.", "The slab is bare and stoichiometric. A learned potential (PET-OMat) chose its cut and starting positions, from which r²SCAN relaxed it, with its middle held. A reconstruction may have been missed.", "The remaining notes are on the crystal's structure and ground state.", "The gap of a halide in r²SCAN is typically 25 to 35% too narrow, by our tests."], "values": {"surface_energy_J_per_m2": 0.42, "ionisation_energy_eV": 9.34, "electron_affinity_eV": 3.35, "ionisation_energy_hse06_eV": 10.37, "electron_affinity_hse06_eV": 3.03, "gap_at_face_eV": 5.39, "filled_surface_states_above_valence_top_eV": 0.6, "tensile_surface_stress_averaged_over_directions_N_per_m": 0.6, "outer_atoms_move_out_from_slab_middle_A": {"F": -0.07}}, "structure": {"cell": {"a": 9.679, "b": 6.948, "c": 8.185, "beta": 115.09}, "sites": [["Sr", "4e", 0, 0.4575, 0.25], ["In", "4a", 0, 0, 0], ["F", "4e", 0, 0.0839, 0.25], ["F", "8f", 0.0089, 0.2977, 0.9716], ["F", "8f", 0.2307, 0.0175, 0.6183]], "relaxed_in": "r²SCAN", "starting_structure": "a calculated one from the Alexandria database", "slab": {"atoms": 70, "thickness_A": 17.6, "surface_cell": {"a": 5.96, "b": 11.91, "gamma": 94.8}}}, "ground_state": {"method": "r²SCAN", "program": "dft", "energy_above_hull_meV_per_atom": 47, "magnetic_order": "none"}, "run_times": {"this_property": ["The learned potential PET-OMat, first guess at the structure, which DFT may not use (14 atoms): 10 s on 4 vCPUs (Intel Xeon).", "The learned potential PET-OMat, screening and relaxations of candidate slabs, 3 runs (at most 128 atoms): from 1.9 min (1 face) to 12 min (17 faces) on 16 vCPUs, summing to 15 min.", "r²SCAN relaxation in a fixed cell, 6 runs (6 k-points, cell with vacuum): from 31 s (28 atoms, 7 steps) to 97 s (84 atoms, 7 steps) on 16 vCPUs (Intel Xeon), summing to 5.8 min.", "r²SCAN single point, 8 runs (cell with vacuum): from 21 s (28 atoms, 12 k-points) to 53 s (70 atoms, 8 k-points) on 16 vCPUs (Intel Xeon), summing to 4.9 min.", "r²SCAN single point, 4 runs: from 19 s (14 atoms, 56 k-points) to 34 s (28 atoms, 6 k-points, cell with vacuum) on 4 vCPUs (Intel Xeon), summing to 98 s.", "r²SCAN single point with band energies, 3 runs (cell with vacuum): from 2.1 min (70 atoms, 8 k-points, bands at 22 k-points) to 2.2 min (42 atoms, 12 k-points, bands at 29 k-points) on 16 vCPUs (Intel Xeon), summing to 6.6 min.", "r²SCAN single point with band energies, 2 runs (14 atoms, bands at 1 k-point): 11 s (30 k-points) and 12 s (32 k-points) on 4 vCPUs (Intel Xeon).", "HSE06 single point with band energies (14 atoms, 30 k-points, bands at 2 k-points): 20 s on 16 vCPUs (Intel Xeon).", "HSE06 single point, 2 runs (6 k-points, cell with vacuum): 52 s (28 atoms) and 3.2 min (42 atoms) on 16 vCPUs (Intel Xeon).", "Together these used 10 vCPU-hours.", "These runs were for 3 cuts of its faces together."]}}